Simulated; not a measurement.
{"formula": "TiFeIr2", "space_group": "P4/mmm", "property": "Mössbauer parameters", "of": {"nucleus": "193Ir"}, "method": {"name": "r²SCAN", "program": "dft", "known_error": "These runs use the DFT code's usual PAW data, as the ground state did."}, "notes": ["The hyperfine field rests on the calculated magnetic order, leaves out its orbital and dipolar parts, which can be as large, and isn't given as a value. It has hardly been tested at this nucleus, and may be several times off.", "Spin–orbit coupling is left out, which can move the gradients at and beside Ir. In our tests it moved some heavy elements' by next to nothing, and Bi's in Bi₂Se₃ by over half.", "The gradients are those of the magnetic state, whose order, uneven filling of the orbitals or slight distortion can give a site a gradient or an asymmetry that the structure's symmetry forbids.", "The remaining notes are on the crystal's structure and ground state.", "r²SCAN puts the magnetic metals Cr, Fe and Co too low in energy beside many of their compounds, so one that has been made can seem unstable, most of all where that element is among its competing phases.", "r²SCAN can give a metal moments that are too large, or that the real one lacks, and can choose the wrong order."], "structure": {"cell": {"a": 4.007, "c": 3.475}, "sites": [["Ti", "1a", 0, 0, 0], ["Fe", "1c", 0.5, 0.5, 0], ["Ir", "2e", 0, 0.5, 0.5]], "relaxed_in": "r²SCAN", "starting_structure": "a calculated one from the Alexandria database"}, "values": {"sites": {"Ir": {"isomer_shift_mm_per_s": 0.93, "quadrupole_splitting_mm_per_s": 2.66, "Vzz_1e21_V_per_m2": 16.7, "asymmetry": 0.47, "Vzz_axis": "along c", "contact_hyperfine_field_T": null}}}, "ground_state": {"method": "r²SCAN", "program": "dft", "energy_above_hull_meV_per_atom": 11, "magnetic_order": "antiferromagnetic"}, "notes_on_the_results": {"notes": ["The parameters are for atoms at rest. Velocities are for the γ ray of 73 keV. The splitting has the sign of eQVzz, for the ground level's tabulated quadrupole moment Q of +751 mb (Stone, IAEA, INDC(NDS)-0833, 2021).", "At Ir the calculation gives a contact hyperfine field of zero.", "By Löwdin's projections in the DFT code, Ir's d orbitals hold 8.05 electrons, and dxy + dx²−y² − (dxz + dyz)/2 − dz² is −0.07, with z along the axis of Vzz. These counts move charge from anions to cations, so they compare only between sites with like neighbours, and to about 0.03 electron. A positive imbalance makes Vzz more positive, but uneven p orbitals, which aren't counted, often outweigh it.", "The isomer shift is against Ir metal, from the density at the nucleus by a straight line that is fitted to the measured shifts of 7 sites. So few sites make the known error itself unsure, and five of them are complex ions, which we calculated in salts of our own choice."]}, "run_times": {"this_property": ["r²SCAN single point with electric field gradients (8 atoms, 3,400 k-points, spin-polarised): 60 s on 16 vCPUs (Intel Xeon).", "r²SCAN single point with electric field gradients on a coarser k-mesh as a check (8 atoms, 1,664 k-points, spin-polarised): 3.0 min on 4 vCPUs (Intel Xeon).", "r²SCAN single point (8 atoms, 720 k-points, spin-polarised): 74 s on 4 vCPUs (AMD EPYC).", "Together these used 33 vCPU-minutes."]}}